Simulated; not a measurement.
{"material": "TiSi on GaN(0001)", "family": "contacts to nitride semiconductors", "design": {"semiconductor": "GaN", "face": "(0001)", "contact": "TiSi"}, "name": "TiSi on GaN(0001)", "semiconductor": "GaN", "semiconductor_face": "(0001)", "contact": "TiSi", "contact_structure": "FeB type", "contact_space_group": "Pnma", "spin": "none, so any magnetic order is left out", "terminating_element": null, "segregated_element": null, "method": "Periodic cells of alternating semiconductor and contact, each with two interfaces and its own orientation of the contact, which takes the strain. The learned potential PET-MAD chose each cell's endings and arrangement. Our DFT code then relaxed all but the semiconductor's middle in r²SCAN (PAW, 480 eV). A barrier joins r²SCAN's Fermi level to the bulk's HSE06 band edges through the electrostatic potential in that middle, with spin–orbit coupling in the valence edge. It is the named face's, and the interface energy is the mean of that face's and the opposite one's. The interface energy is against the bulk semiconductor and the strained contact, whose strain energy is the learned potential's, at the chemical potentials given, and against the pure element for any added atoms. A relaxation has settled once its forces are under 0.12 eV/Å and the next step promises under 0.03 eV, or once they are under 0.35 eV/Å and two steps have gained under 0.03 eV.", "check_against_measurements": {"summary": "This method failed its comparison with measurements on such contacts. Against published electron barriers of 13 contacts on GaN and AlN, it was 1.16 eV off (root mean square), though studies of n-type and p-type layers differ by more than that among themselves. Within one study, the difference between two contacts was 1.00 eV off, which is worse than the 0.42 eV of predicting none. AlGaN₂, BN, most compounds and interface energies are unchecked. That comparison came before the search was made to favour stoichiometric faces, and a rerun of most of its cases was still worse than predicting none. The calculated gaps of GaN and AlN are 3.15 and 5.61 eV, against a measured 3.43 (Liu et al., MRS Proceedings) and 6.02 (Physical Review B 82, 075208, 2010). So these values are this method's, and aren't known to be a real contact's.", "properties": {}}, "notes": ["with one cell, the barrier is that of the arrangement found, and another search could give a different one", "on this polar face the barrier is rough, as the potential's slope in the semiconductor's middle is followed in a straight line to the face", "every interface is clean and at 0 K; the search lets the outer 3 to 4 Å of each crystal mix, which for a reactive metal can take up most or all of the contact, as that may be only 11 Å thick", "the search is short and can miss the lowest arrangement, and the barriers have no image lowering or band bending", "the k-mesh is shifted to leave out the zone's centre, so states at a band's very edge aren't sampled; a negative barrier means that the Fermi level lies in the band, and its size is rough", "VASP supplied the band edges' small steps from the k-mesh to the true extrema, and the spin–orbit shift", "the search could add or remove outer atoms, so the element that meets the contact needn't be the one that usually ends this face"], "caution": "Some of these results are doubtful; see the notes after them.", "electron_barrier_eV": 0.45, "hole_barrier_eV": 2.7, "hse06_band_gap_eV": 3.15, "interface_energy_J_per_m2": 0.48, "values_are": "means over the cells", "cells_without_a_result": 0, "barrier_standard_error_eV": 0.27, "barrier_standard_error_is": "from the 0.27 eV by which such a contact's cells usually scatter", "chemical_potentials_against_the_elements_eV": {"Ga": -0.65, "N": -0.65, "Ti": -0.8, "Si": -0.8}, "cells": [{"contact_face": "(100)", "contact_strains_percent": [4.3, -6.9], "area_angstrom2": 70.4, "formula": "Ga63N72Si32Ti43", "electron_barrier_eV": 0.45, "hole_barrier_eV": 2.7, "interface_energy_J_per_m2": 0.48, "rough_electron_barrier_at_the_opposite_face_eV": 0.28, "k_mesh": [4, 2, 1], "largest_force_eV_per_angstrom": 0.11, "relaxation_settled": true, "thickest_mixed_layer_angstrom": 1.3, "contact_atoms": 75, "contact_atoms_over_3.6_angstrom_from_the_semiconductors": 47, "structure_from_the_learned_potential": {"lattice_angstrom": [[-6.377, 0.0, 0.0], [3.188, -11.045, 0.0], [-0.883, -4.85, 37.762]], "species": ["Si", "Si", "Si", "Si", "Si", "Si", "Si", "Si", "Ti", "Ti", "Ti", "Ti", "Ti", "Ti", "Ti", "Ti", "N", "N", "N", "N", "N", "N", "N", "N", "Ga", "Ga", "Ga", "Ti", "Ga", "Ga", "Ga", "Ga", "N", "N", "N", "N", "N", "N", "N", "N", "Ga", "Ga", "Ga", "Ga", "Ga", "Ga", "Ga", "Ga", "N", "N", "N", "N", "N", "N", "N", "N", "Ga", "Ga", "Ga", "Ga", "Ga", "Ga", "Ga", "Ga", "N", "N", "N", "N", "N", "N", "N", "N", "Ga", "Ga", "Ga", "Ga", "Ga", "Ga", "Ga", "Ga", "N", "N", "N", "N", "N", "N", "N", "N", "Ga", "Ga", "Ga", "Ga", "Ga", "Ga", "Ga", "Ga", "N", "N", "N", "N", "N", "N", "N", "N", "Ga", "Ga", "Ga", "Ga", "Ga", "Ga", "Ga", "Ga", "N", "N", "N", "N", "N", "N", "N", "N", "Ga", "Ga", "Ga", "Ga", "Ga", "Ga", "Ga", "Ga", "Ga", "Ga", "Ga", "N", "N", "N", "N", "N", "N", "N", "N", "Ga", "Ga", "Ga", "Ga", "Ga", "Ti", "Ti", "N", "N", "N", "N", "N", "N", "N", "Ti", "N", "Ti", "Ti", "Ti", "Ti", "Ti", "Ti", "Ti", "Si", "Si", "Si", "Si", "Si", "Si", "Si", "Si", "Ti", "Ti", "Ti", "Ti", "Ti", "Ti", "Ti", "Ti", "Si", "Si", "Si", "Si", "Si", "Si", "Si", "Si", "Ti", "Ti", "Ti", "Ti", "Ti", "Ti", "Ti", "Ti", "Si", "Si", "Si", "Si", "Si", "Si", "Si", "Si", "Ti", "Ti", "Ti", "Ti", "Ti", "Ti", "Ti", "Ti"], "cartesian_positions_angstrom": [[-2.385, -7.041, -14.56], [-4.778, -4.304, -14.532], [-0.763, -1.527, -14.502], [0.021, -9.807, -14.44], [-0.826, -3.808, -14.125], [-2.464, -9.313, -14.06], [1.571, -6.598, -14.056], [-3.269, -1.017, -13.968], [-2.79, -5.096, -12.999], [-0.476, -7.823, -12.984], [2.108, -10.68, -12.854], [-5.12, -2.412, -12.855], [0.282, -5.226, -12.456], [-1.975, -2.479, -12.421], [-3.401, -7.768, -12.314], [-1.247, -10.54, -12.26], [-1.562, -8.309, -10.96], [-3.175, -5.597, -10.901], [-6.337, -0.006, -10.817], [-4.832, -2.767, -10.795], [-0.004, -10.996, -10.684], [1.702, -8.306, -10.656], [0.045, -5.498, -10.545], [-1.646, -2.737, -10.532], [-1.579, -6.431, -10.119], [-3.268, -3.746, -10.103], [0.072, -9.165, -10.053], [-3.108, -9.261, -10.05], [-1.602, -0.874, -10.018], [1.646, -6.438, -10.011], [-4.771, -1.002, -10.008], [-0.02, -3.629, -9.99], [-1.6, -6.454, -8.167], [-3.216, -3.706, -8.153], [0.003, -9.174, -8.13], [-1.589, -0.893, -8.1], [-4.777, -0.931, -8.102], [1.617, -6.444, -8.098], [-3.163, -9.221, -8.1], [-0.004, -3.666, -8.08], [-1.621, -2.761, -7.47], [-0.001, -5.524, -7.471], [0.0, -11.024, -7.451], [-3.173, -5.523, -7.447], [1.603, -8.274, -7.441], [-1.574, -8.259, -7.439], [-4.779, -2.778, -7.428], [0.009, -0.023, -7.417], [-1.589, -8.279, -5.518], [-3.181, -5.522, -5.518], [-4.78, -2.762, -5.506], [1.598, -8.284, -5.517], [-0.0, -5.526, -5.531], [-1.604, -2.76, -5.53], [-0.001, -11.038, -5.522], [0.004, -0.003, -5.503], [-3.184, -9.202, -4.856], [1.596, -6.438, -4.86], [-0.006, -3.682, -4.864], [0.004, -9.202, -4.853], [-1.588, -6.437, -4.853], [-3.186, -3.682, -4.853], [-4.776, -0.922, -4.851], [-1.598, -0.924, -4.857], [-3.188, -9.204, -2.917], [1.594, -6.443, -2.917], [0.0, -3.682, -2.917], [0.0, -9.204, -2.917], [-1.594, -6.443, -2.917], [-3.188, -3.682, -2.917], [-4.783, -0.92, -2.917], [-1.594, -0.92, -2.917], [-1.594, -8.284, -2.277], [-3.188, -5.522, -2.277], [-4.783, -2.761, -2.277], [1.594, -8.284, -2.277], [0.0, -5.522, -2.277], [-1.594, -2.761, -2.277], [0.0, -11.045, -2.277], [0.0, 0.0, -2.277], [-1.594, -8.284, -0.32], [-3.188, -5.522, -0.32], [-4.783, -2.761, -0.32], [1.594, -8.284, -0.32], [0.0, -5.522, -0.32], [-1.594, -2.761, -0.32], [0.0, -11.045, -0.32], [0.0, 0.0, -0.32], [-3.188, -9.204, 0.32], [1.594, -6.443, 0.32], [0.0, -3.682, 0.32], [0.0, -9.204, 0.32], [-1.594, -6.443, 0.32], [-3.188, -3.682, 0.32], [-4.783, -0.92, 0.32], [-1.594, -0.92, 0.32], [-3.188, -9.204, 2.277], [1.594, -6.443, 2.277], [0.0, -3.682, 2.277], [0.0, -9.204, 2.277], [-1.594, -6.443, 2.277], [-3.188, -3.682, 2.277], [-4.783, -0.92, 2.277], [-1.594, -0.92, 2.277], [-1.594, -8.284, 2.917], [-3.188, -5.522, 2.917], [-4.783, -2.761, 2.917], [1.594, -8.284, 2.917], [0.0, -5.522, 2.917], [-1.594, -2.761, 2.917], [0.0, -11.045, 2.917], [0.0, 0.0, 2.917], [-1.604, -8.262, 4.912], [-3.186, -5.509, 4.908], [-4.777, -2.781, 4.894], [1.576, -8.263, 4.877], [0.0, -5.513, 4.916], [-1.592, -2.786, 4.894], [0.003, -11.057, 4.908], [0.0, -0.013, 4.86], [-3.217, -9.215, 5.423], [1.6, -6.423, 5.504], [0.006, -3.675, 5.544], [-0.003, -9.196, 5.457], [-1.597, -6.404, 5.532], [-3.185, -3.676, 5.555], [-4.804, -0.948, 5.457], [-1.567, -0.956, 5.458], [-1.718, -8.324, 7.933], [-3.164, -0.116, 7.751], [-3.261, -5.445, 8.208], [-1.548, -0.978, 7.446], [-3.273, -9.245, 7.344], [1.617, -6.416, 7.491], [-4.812, -0.943, 7.447], [-3.187, -3.649, 7.561], [0.023, -3.64, 7.532], [0.003, -9.257, 7.485], [-1.605, -6.356, 7.589], [-3.195, -11.027, 8.103], [1.643, -8.244, 8.068], [-1.572, -2.767, 8.22], [-4.774, -2.733, 8.214], [0.104, -5.437, 8.166], [-0.319, -9.274, 9.777], [-1.55, -6.704, 9.812], [1.422, -8.442, 9.965], [0.032, -0.024, 9.998], [0.065, -5.504, 10.162], [-1.546, -2.619, 10.174], [-4.714, -2.661, 10.18], [-3.096, -5.597, 10.344], [0.329, -10.806, 10.789], [0.099, -1.694, 10.874], [-1.271, -8.239, 11.134], [-3.132, -1.703, 10.988], [2.148, -9.92, 11.11], [-4.633, -4.576, 11.151], [-1.554, -4.398, 11.234], [0.494, -7.176, 11.441], [-2.593, -7.174, 12.307], [-0.569, -9.768, 12.438], [-3.208, -3.218, 13.071], [-5.714, -0.456, 13.114], [1.533, -8.58, 13.271], [-0.748, -5.743, 13.28], [1.593, -6.195, 13.622], [-0.796, -3.426, 13.552], [-3.265, -0.973, 13.673], [-2.587, -9.229, 13.816], [-2.825, -5.072, 14.744], [-5.268, -2.37, 14.788], [-0.547, -7.816, 14.706], [1.777, -10.642, 14.727], [0.274, -5.088, 15.623], [-2.143, -2.365, 15.588], [-3.734, -7.825, 15.565], [-1.336, -10.687, 15.526], [-4.069, -3.65, 16.563], [-0.117, -0.874, 16.521], [-1.685, -6.399, 16.556], [0.687, -9.154, 16.519], [-4.038, -5.874, 17.114], [-0.059, -3.1, 17.102], [-1.664, -8.656, 17.063], [-2.467, -0.352, 17.09], [-2.003, -4.401, 18.042], [-4.411, -1.64, 18.036], [0.37, -7.166, 18.028], [2.755, -9.926, 18.03], [1.166, -4.397, 18.936], [-1.222, -1.642, 18.931], [-2.803, -7.173, 18.928], [-0.428, -9.924, 18.927], [-3.251, -3.12, 19.869], [-5.642, -0.352, 19.864], [-0.862, -5.868, 19.874], [1.535, -8.627, 19.859], [1.494, -6.388, 20.425], [-0.896, -3.635, 20.441], [-2.498, -9.158, 20.433], [-3.279, -0.885, 20.42], [-2.935, -5.1, 21.416], [-5.3, -2.359, 21.395], [-0.525, -7.866, 21.365], [1.855, -10.625, 21.375], [0.267, -5.099, 22.263], [-2.142, -2.36, 22.254], [-3.746, -7.828, 22.244], [-1.319, -10.642, 22.216]]}, "structure_relaxed_in_r2scan": {"lattice_angstrom": [[-6.377, 0.0, 0.0], [3.188, -11.045, 0.0], [-0.847, -4.795, 37.694]], "species": ["Si", "Si", "Si", "Si", "Si", "Si", "Si", "Si", "Ti", "Ti", "Ti", "Ti", "Ti", "Ti", "Ti", "Ti", "N", "N", "N", "N", "N", "N", "N", "N", "Ga", "Ga", "Ga", "Ti", "Ga", "Ga", "Ga", "Ga", "N", "N", "N", "N", "N", "N", "N", "N", "Ga", "Ga", "Ga", "Ga", "Ga", "Ga", "Ga", "Ga", "N", "N", "N", "N", "N", "N", "N", "N", "Ga", "Ga", "Ga", "Ga", "Ga", "Ga", "Ga", "Ga", "N", "N", "N", "N", "N", "N", "N", "N", "Ga", "Ga", "Ga", "Ga", "Ga", "Ga", "Ga", "Ga", "N", "N", "N", "N", "N", "N", "N", "N", "Ga", "Ga", "Ga", "Ga", "Ga", "Ga", "Ga", "Ga", "N", "N", "N", "N", "N", "N", "N", "N", "Ga", "Ga", "Ga", "Ga", "Ga", "Ga", "Ga", "Ga", "N", "N", "N", "N", "N", "N", "N", "N", "Ga", "Ga", "Ga", "Ga", "Ga", "Ga", "Ga", "Ga", "Ga", "Ga", "Ga", "N", "N", "N", "N", "N", "N", "N", "N", "Ga", "Ga", "Ga", "Ga", "Ga", "Ti", "Ti", "N", "N", "N", "N", "N", "N", "N", "Ti", "N", "Ti", "Ti", "Ti", "Ti", "Ti", "Ti", "Ti", "Si", "Si", "Si", "Si", "Si", "Si", "Si", "Si", "Ti", "Ti", "Ti", "Ti", "Ti", "Ti", "Ti", "Ti", "Si", "Si", "Si", "Si", "Si", "Si", "Si", "Si", "Ti", "Ti", "Ti", "Ti", "Ti", "Ti", "Ti", "Ti", "Si", "Si", "Si", "Si", "Si", "Si", "Si", "Si", "Ti", "Ti", "Ti", "Ti", "Ti", "Ti", "Ti", "Ti"], "cartesian_positions_angstrom": [[-2.419, -7.038, -14.585], [-4.785, -4.307, -14.525], [-0.776, -1.54, -14.531], [0.007, -9.816, -14.406], [-0.834, -3.816, -14.209], [-2.496, -9.295, -14.072], [1.552, -6.59, -14.003], [-3.269, -1.034, -13.888], [-2.751, -5.084, -13.077], [-0.548, -7.789, -13.017], [2.118, -10.73, -12.89], [-5.149, -2.436, -12.835], [0.179, -5.179, -12.436], [-1.889, -2.558, -12.402], [-3.313, -7.728, -12.238], [-1.337, -10.477, -12.209], [-1.529, -8.314, -10.973], [-3.184, -5.62, -10.845], [-6.352, -0.02, -10.797], [-4.845, -2.778, -10.742], [-0.047, -10.983, -10.641], [1.701, -8.294, -10.626], [0.036, -5.5, -10.515], [-1.66, -2.752, -10.496], [-1.579, -6.442, -10.138], [-3.277, -3.77, -10.132], [0.07, -9.146, -10.075], [-3.1, -9.268, -10.103], [-1.625, -0.869, -10.063], [1.631, -6.444, -10.014], [-4.784, -1.004, -10.017], [-0.028, -3.636, -9.986], [-1.599, -6.458, -8.138], [-3.219, -3.708, -8.133], [0.007, -9.171, -8.111], [-1.592, -0.891, -8.104], [-4.785, -0.932, -8.081], [1.612, -6.444, -8.071], [-3.158, -9.209, -8.086], [-0.009, -3.672, -8.05], [-1.628, -2.756, -7.494], [-0.005, -5.531, -7.479], [-0.003, -11.022, -7.477], [-3.173, -5.527, -7.459], [1.615, -8.282, -7.458], [-1.579, -8.267, -7.448], [-4.781, -2.779, -7.44], [0.003, -0.006, -7.441], [-1.589, -8.28, -5.5], [-3.181, -5.521, -5.505], [-4.781, -2.761, -5.494], [1.6, -8.284, -5.504], [-0.001, -5.524, -5.515], [-1.606, -2.756, -5.525], [-0.002, -11.037, -5.518], [0.001, -0.001, -5.497], [-3.184, -9.202, -4.868], [1.595, -6.439, -4.874], [-0.01, -3.68, -4.88], [0.005, -9.202, -4.868], [-1.59, -6.439, -4.866], [-3.187, -3.681, -4.867], [-4.778, -0.919, -4.868], [-1.6, -0.921, -4.873], [-3.188, -9.204, -2.917], [1.594, -6.443, -2.917], [0.0, -3.682, -2.917], [0.0, -9.204, -2.917], [-1.594, -6.443, -2.917], [-3.188, -3.682, -2.917], [-4.783, -0.92, -2.917], [-1.594, -0.92, -2.917], [-1.594, -8.284, -2.277], [-3.188, -5.522, -2.277], [-4.783, -2.761, -2.277], [1.594, -8.284, -2.277], [0.0, -5.522, -2.277], [-1.594, -2.761, -2.277], [0.0, -11.045, -2.277], [0.0, 0.0, -2.277], [-1.594, -8.284, -0.32], [-3.188, -5.522, -0.32], [-4.783, -2.761, -0.32], [1.594, -8.284, -0.32], [0.0, -5.522, -0.32], [-1.594, -2.761, -0.32], [0.0, -11.045, -0.32], [0.0, 0.0, -0.32], [-3.188, -9.204, 0.32], [1.594, -6.443, 0.32], [0.0, -3.682, 0.32], [0.0, -9.204, 0.32], [-1.594, -6.443, 0.32], [-3.188, -3.682, 0.32], [-4.783, -0.92, 0.32], [-1.594, -0.92, 0.32], [-3.188, -9.204, 2.277], [1.594, -6.443, 2.277], [0.0, -3.682, 2.277], [0.0, -9.204, 2.277], [-1.594, -6.443, 2.277], [-3.188, -3.682, 2.277], [-4.783, -0.92, 2.277], [-1.594, -0.92, 2.277], [-1.594, -8.284, 2.917], [-3.188, -5.522, 2.917], [-4.783, -2.761, 2.917], [1.594, -8.284, 2.917], [0.0, -5.522, 2.917], [-1.594, -2.761, 2.917], [0.0, -11.045, 2.917], [0.0, 0.0, 2.917], [-1.595, -8.273, 4.888], [-3.187, -5.521, 4.894], [-4.784, -2.791, 4.864], [1.575, -8.273, 4.861], [-0.009, -5.524, 4.899], [-1.601, -2.786, 4.872], [-0.009, -11.06, 4.852], [-0.012, -0.016, 4.83], [-3.211, -9.226, 5.437], [1.594, -6.436, 5.521], [-0.002, -3.677, 5.545], [0.002, -9.234, 5.507], [-1.602, -6.428, 5.559], [-3.193, -3.68, 5.556], [-4.801, -0.943, 5.474], [-1.599, -0.94, 5.49], [-1.662, -8.388, 7.964], [-3.224, -0.21, 8.129], [-3.268, -5.445, 8.216], [-1.585, -0.97, 7.403], [-3.24, -9.255, 7.348], [1.609, -6.428, 7.488], [-4.848, -0.964, 7.374], [-3.204, -3.654, 7.543], [0.006, -3.669, 7.51], [0.027, -9.259, 7.455], [-1.617, -6.382, 7.588], [-3.211, -11.068, 8.086], [1.642, -8.283, 8.053], [-1.579, -2.742, 8.178], [-4.805, -2.712, 8.191], [0.083, -5.457, 8.181], [-0.199, -9.389, 9.849], [-1.586, -6.742, 9.875], [1.492, -8.45, 9.963], [0.052, -0.024, 9.99], [0.014, -5.512, 10.141], [-1.528, -2.575, 10.137], [-4.735, -2.61, 10.147], [-3.097, -5.542, 10.33], [0.489, -10.692, 11.121], [0.119, -1.666, 10.892], [-1.197, -8.226, 11.133], [-3.1, -1.56, 10.839], [2.292, -9.85, 11.193], [-4.598, -4.451, 11.287], [-1.587, -4.318, 11.174], [0.626, -7.143, 11.358], [-2.548, -7.149, 12.389], [-0.491, -9.651, 12.527], [-3.124, -3.064, 13.016], [-5.681, -0.354, 13.127], [1.597, -8.495, 13.294], [-0.696, -5.687, 13.224], [1.652, -6.147, 13.606], [-0.701, -3.366, 13.458], [-3.222, -0.862, 13.692], [-2.535, -9.16, 13.842], [-2.792, -5.0, 14.669], [-5.241, -2.284, 14.765], [-0.492, -7.753, 14.715], [1.826, -10.562, 14.758], [0.299, -5.02, 15.564], [-2.106, -2.299, 15.544], [-3.723, -7.769, 15.581], [-1.324, -10.614, 15.55], [-4.032, -3.587, 16.516], [-0.091, -0.833, 16.517], [-1.661, -6.333, 16.519], [0.706, -9.104, 16.532], [-4.029, -5.802, 17.062], [-0.048, -3.052, 17.049], [-1.662, -8.582, 17.041], [-2.458, -0.307, 17.064], [-1.983, -4.344, 18.01], [-4.398, -1.599, 18.012], [0.384, -7.097, 17.995], [2.776, -9.882, 18.003], [1.171, -4.347, 18.871], [-1.206, -1.612, 18.878], [-2.798, -7.115, 18.873], [-0.425, -9.878, 18.877], [-3.25, -3.076, 19.832], [-5.643, -0.307, 19.832], [-0.863, -5.81, 19.835], [1.541, -8.572, 19.808], [1.525, -6.329, 20.351], [-0.872, -3.587, 20.388], [-2.468, -9.106, 20.362], [-3.251, -0.839, 20.34], [-2.935, -5.036, 21.372], [-5.281, -2.313, 21.337], [-0.495, -7.802, 21.283], [1.86, -10.56, 21.309], [0.309, -5.05, 22.214], [-2.139, -2.283, 22.19], [-3.734, -7.757, 22.16], [-1.276, -10.602, 22.137]]}}], "notes_on_the_results": {"known_limit": "This design's search didn't favour stoichiometric faces.", "notes": ["in cell 1 one or more of the contact's atoms have at least four N neighbours, as in their nitride, which the mixed layer's thickness can miss; the barrier is that of this reacted interface", "in cell 1 the two interfaces together hold much more N than the semiconductor's formula gives, as the search could add and remove atoms; a real contact with less N to draw on could have another barrier", "the chemical potentials given are in the middle of the range that the two crystals allow; the search could add or remove atoms at those, as if from a reservoir, and the interface energy includes what that gained; had the two crystals been their only source, with pure elements left over, the same cells would give about 2.1 J/m², or less if those elements reacted in turn"]}, "run_times": ["structure search with the learned potential PET-MAD, 2 runs (196 to 210 atoms): 673 to 764 s each on 16 vCPUs (Intel Xeon).", "r²SCAN relaxation in our DFT code (210 atoms): 486 s on 16 vCPUs (AMD EPYC).", "r²SCAN single point in our DFT code (210 atoms): 1,054 s on 16 vCPUs (Intel Xeon)."]}